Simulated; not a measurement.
{"formula": "YScS", "space_group": "P3m1", "property": "Bader charges", "method": {"name": "r²SCAN, with Bader's analysis of the density", "program": "our DFT code", "known_error": "In our tests on over 100 crystals, our DFT code's and VASP's mean charges of an element differed by 0.01 e in the median, and by about 0.3 e at most, in perchlorates, where our DFT code's match a calculation with all the electrons."}, "notes": ["A Bader charge is not an oxidation state: in a salt it's usually smaller, and in an alloy it also counts how the atoms share the space.", "Our own script averages the atoms' charges, and gives any maximum of the density on a bond between two like atoms of a non-metal or metalloid to those atoms.", "Electrons between the atoms, as in an electride, count as an atom's unless the density has a maximum there.", "The remaining notes are on the crystal's structure and ground state.", "r²SCAN can give a metal moments that are too large, or that the real one lacks, and can choose the wrong order."], "structure": {"cell": {"a": 3.663, "c": 6.042}, "sites": [["Y", "1a", 0, 0, 0], ["Sc", "1b", "1/3", "2/3", 0.4606], ["S", "1c", "2/3", "1/3", 0.7097]], "relaxed_in": "r²SCAN", "starting_structure": "a calculated one from the Alexandria database"}, "values": {"mean_charges_e": {"Y": 0.97, "Sc": 0.72, "S": -1.68}, "mean_basin_volumes_Å3": {"Y": 23.3, "Sc": 21.2, "S": 25.7}}, "ground_state": {"method": "r²SCAN", "program": "our DFT code", "energy_above_hull_meV_per_atom": 79, "magnetic_order": "antiferromagnetic"}, "run_times": {"this_property": ["Our DFT code, r²SCAN single point with Bader charges (6 atoms, 1,800 k-points, spin-polarised): 46 s on 16 vCPUs (Intel Xeon)."]}}